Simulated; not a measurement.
{"film": "RuAl", "face": "RuAl(100)", "precursor": "RuCp2", "co_reactants": ["Al(CH3)3", "H2"], "abbreviations": {"CpH": "cyclopentadiene, C5H6", "Cp": "cyclopentadienyl, C5H5"}, "about": "A calculated cycle of thermal atomic layer deposition (ALD), in growth on one face of the film itself, so it says nothing of nucleation on another material. Its values are calculated, and use a measurement only where they say so. The precursor and the process may never have been tried, and volatility wasn't calculated. * marks an adsorbed species, (g) a gas and (s) a solid. Formulas show which atoms are joined, and no multiple bonds.", "caveat": "In rev-vdW-DF2's tests of this slab with Cl, CO and an adatom, a finer k-mesh than the energies' moved an energy of adsorption by up to 0.02 eV (0.9%), a wider cell (where the site was the same) by 0.02 eV (0.9%), and more held layers by 0.02 eV (1.2%), where the percentages are of those energies' mean size.", "series": ["Thermal ALD on RuAl(100) with Al(CH3)3 and then H2, in which the metal's precursor changes", "Thermal ALD on RuAl(100) from RuCp2, in which the co-reactant changes", "Thermal ALD from RuCp2 and Al(CH3)3 and then H2, in which the film or its face changes"], "conditions": "RuCp2 at 10 Pa for 2 s, then Al(CH3)3 at 100 Pa for 10 s, then H2 at 100 Pa for 10 s, each followed by 5 s in vacuum. Single Al(CH3)3 units are in equilibrium with larger molecules, which are taken to land as such units with no barrier.", "method": {"slab": "The slab was cut from the crystal at rev-vdW-DF2's lattice (a = 2.993 Å), and is 8.8 Å thick, with its lowest 57% of atoms held and Al outermost. In rev-vdW-DF2 it had the lowest surface energy of 8 endings of 5 low-index faces that aren't polar, each in its smallest cell, at chemical potentials midway between those of the film's equilibria with its two neighbouring solids.", "dft": "Plane-wave PAW DFT in our DFT code. Each adsorbed fragment and each step was calculated alone on a slab about 11 to 14 Å wide. Learned potentials proposed poses and paths, and rev-vdW-DF2 gave the structures and the adsorbates' harmonic vibrations. r²SCAN+rVV10, optB88-vdW and RPBE are single points on those. optB88-vdW is close kin to rev-vdW-DF2, so their agreement shows little. RPBE has no dispersion, and can leave a molecule unbound on those structures, which acts as a false barrier to its landing, so its kinetics means little for bulky precursors.", "network": "The steps were listed by rule: the loss of each ligand, the scissions of small fragments, chosen transfers of H and of ligands, and the ways to volatile products. A step outside that list may be faster. A metal complex or silane that any of our cycles doses is taken only in the pose in which it lands, even where a step makes it on the face. Some have a form that is lower by 0.2 to about 2 eV, so such a step can be far too slow. A larger ligand breaks down only by the one or two routes that a rough search with the learned potential PET-MAD found easiest, and takes H in one order. That choice matters: for one Ru precursor, adding other cycles' carbon fragments cut the growth 7 to 600 times, and the precursor's own deposition thousands of times. The co-reactant by itself runs on all this cycle's steps, which depend on the precursor's ligands, so its own deposit, and whether growth counts as self-limited, can differ greatly between cycles on one face.", "rates": "Harmonic transition-state theory, on the adsorbates' own modes less a saddle's lowest, with those under 50 cm⁻¹ raised to that, and ideal gases with their full entropy. There's no tunnelling, and equivalent paths count once. Diffusion and a molecule's landing in its adsorbed state are assumed to have no barrier. An atom joins or leaves a solid, with no barrier, as a bare adatom. On a flat face a lone one usually lies well above the solid, so the last ligand may leave more easily at a real step or island. A metal atom can also do so with one of the face's O, as at a kink, and in a further run with one halogen. Either can give etching, which may or may not be real. Where DFT's layers of a compound film's own elements, or of Al or Zn, gather into islands, atoms also pass straight between those and the solids, which can speed etching as well as growth, though a step's values are a lone adatom's. Other atoms first have to leave theirs.", "simulation": "Our own mean-field rate equations, with 15 sites a nm² and nothing fitted to measurements, ran from the clean face for up to 100 cycles. Residues can go on building up for thousands, so even a growth that isn't marked as still changing may later fall, or stop. By-products never return, one with a metal, Si or B but no C or H leaves no faster than its vapour pressure in that functional allows (where it isn't also a reactant, and the calculated solids and 100 Pa of O2 can make it up; RPBE's is often many powers of ten above the others', and can give false etching), and the face keeps its structure. In a cycle, residues stay on top and block the face, and a solid that their chemical potentials favour is only noted. The precursor was also run by itself, on the steps that all its cycles on this face share, and once more with its metal's carbides, nitrides, oxides and phosphides free to grow and one atomic layer of the film within reach. Any carbon of its own can also become graphite, with no barrier, in a third such run, and in no other. In those three its own O, and its N except on a nitride, are crowded as its other fragments are. No other solid has a surface of its own, so the model can miss the growth of an oxide that ends a real window. The cycles ended sooner only where they repeated exactly, or were very slow to integrate. Any others are marked as still changing if their deposit varied by over 5% plus 0.005 atoms a nm² in the last 30, unless they swing. A swing's mean can depend on the time steps. The metal and each calculated compound of the film's two elements can grow, with no barrier to nucleation or to mixing, though a bare metal atom reaches a compound only through its pure solid, and one atomic layer of the earlier film can react in each cycle, or in the whole of a reactant's run by itself. Many windows rest on that depth. Bare foreign adatoms that are under 1e-20 a site name no solid, unless the face also holds islands of them, or bare carbon chains.", "crowding": "A fragment's binding weakens as in DFT's layers of it, or of one with the same two or more atoms other than H, and steeply beyond the densest, which a small cell can make too sharp for a large ligand. Any other, and NH3, is raised by the layer's spreading pressure times its van der Waals footprint, and if it's volatile by at most its binding. Any attraction in DFT's layers is left out, unless single atoms gather into islands. A gas with a calculated vapour pressure counts as volatile above 1e-4 Pa, a sharp switch that can itself start or stop the growth. Only this cycle's own layers lend their curves, so another cycle on this face may crowd the same fragment differently. A molecule that may lie on top of the layer takes almost no room, so one that evaporates slowly can pile up past a layer. A metal complex's saddle is raised as its reactants are, and any other by the mean of its two sides. There are no hydrogen bonds between unlike species, so NH3 and H2O are hindered too much. In 5678 of our rev-vdW-DF2 calculations of a fragment or a saddle in a layer of another, made after this rule was chosen, the mean rise was 0.52 eV, and 0.80 eV by this rule, whose mean error was 0.50 eV (77% of the rises' mean size). 40% of those layers were of O, CO, Cl or F, and 75% on pure metals. A full layer can jam, since a step's products need their whole size in it, which can give a false lack of growth. Growth can be very sensitive to those sizes: making one residue 7% smaller cut one cycle's a hundredfold, and giving fragments that differ only in H their own sizes, in place of one, moved some onsets by over 200 K, in several functionals alike. The model also assumes that H crowds only H, that bare metal atoms crowd only each other, that a co-reactant's own O, N, halogen, Si, B, Al or Zn species crowd only each other (but for O beside a halide or oxide precursor), and that all the rest crowd each other. In DFT's layers those groups do crowd each other. The assumption stands in for a real layer's defects and for reactions on top of it, so the groups' amounts can add up to more than a real face holds. One further run has a single group. Where a layer was calculated in two cells, and its lone fragment binds more strongly in the wider one than in the narrower, that gain is left out, as is any smaller repulsion."}, "checks_against_measurements": ["This model missed our pass mark against published processes (70% of each outcome right, and temperatures within 50 K, better than guessing their median and 75% in order). So did an earlier version, whose cases guided its changes. It ran at its own doses, on flat faces, and is fitted to no case, but wasn't built blind to any. Growth counted, self-limited or not, at any temperature that the paper tried, unless one foreign solid stayed favoured. The figures are rev-vdW-DF2's. Its new cases are too few for a pass. Of 6 processes that grew the metal, it grew it in 3, but all of those are just old cases with one more dose. In 6 that grew an oxide or a nitride, it grew no metal, but nothing else either. For 7 precursors, its temperatures of decomposition were a mean 219 K from the published ones (42% of the absolute temperature; +162 K with its sign), or 120 K (23%; +40 K) if their carbon can become graphite, against 85 K for guessing their median. Many of the published ones are only upper bounds, and one is disputed. On the old cases, which are no test of the changes, it grew the metal in 19 of the 24 that did (RPBE in 4, and rev-vdW-DF2 in 2 if every adsorbate crowds every other), and wrongly in 3 of the 11 that didn't. It was off by 78 K (16%; +58 K) in 18 lowest reported temperatures of growth, against 47 K for guessing, and by 267 K (50%; +255 K) in 8 of decomposition, or 126 K (24%; +37 K) with graphite, against 86 K. Temperatures outside 50 to 650 °C count as those ends, and without graphite 9 of the 15 precursors didn't decompose below 650 °C. Most of the processes that grew the metal burn the ligands of Ru, Rh or Ir, and none confirms the model's growth from a chloride, or of a silicide or an aluminide.", "Against the tabulated enthalpies of 26 whole reactions of 12 precursors (halides, carbonyls and RuO₄), for each molecule of precursor, the mean absolute error was 1.57 eV (47% of the mean size) in rev-vdW-DF2, 1.59 (47%) in r²SCAN+rVV10, 1.94 (57%) in optB88-vdW and 1.76 (52%) in RPBE. Every one was too far uphill in every method, so the methods' spread doesn't show this error. VASP repeated three of them in all but RPBE, and was a further 0.05 to 0.36 eV uphill (2% to 13% of the error). In rev-vdW-DF2, 93 differences between them of over 0.3 eV (5.1 on average) were 15% off, and 95% had the right sign. So rev-vdW-DF2 missed our pass mark (0.5 eV and 15%). For 3 that burn two precursors' ligands, the mean absolute error was 5.53 eV (8.9% of the mean size) in rev-vdW-DF2, 4.46 (7.1%) in r²SCAN+rVV10, 5.67 (9.1%) in optB88-vdW and 4.88 (7.8%) in RPBE. So rev-vdW-DF2 missed our pass mark (the same).", "Against 15 barriers of small molecules on Ru, Rh, Ir and NiAl, derived from measurements (three are those of functionals that match molecular beams, one of them RPBE), the mean absolute error was 0.41 eV (46% of the mean size) in rev-vdW-DF2, 0.50 (55%) in r²SCAN+rVV10, 0.35 (39%) in optB88-vdW and 0.16 (18%) in RPBE. On average rev-vdW-DF2 put the 7 from the gas 0.56 eV (77%) too low, the 5 splittings on the surface 0.29 eV (31%) too low and the 3 recombinations 0.28 eV (22%) too high. In rev-vdW-DF2, 29 differences between them of over 0.2 eV (0.87 on average) were 58% off, and 86% had the right sign. So rev-vdW-DF2 missed our pass mark (0.2 eV and 25%, with differences under 50% off and 85% right in sign). RPBE met it. Trends between faces are barely tested. No measured case had a halogen, a precursor or a large ligand, or was on Mo or a silicide.", "Against 9 binding energies of H, O and small molecules on Ru, Rh and Ir, derived from measurements, the mean absolute error was 0.33 eV (29% of the mean size) in rev-vdW-DF2, 0.49 (43%) in r²SCAN+rVV10, 0.33 (29%) in optB88-vdW and 0.29 (25%) in RPBE. In rev-vdW-DF2, all of them were too strong. RPBE's error is mostly that of NH₃ and two alkanes, which it binds too weakly or not at all. In rev-vdW-DF2, 7 differences between them of over 0.2 eV (0.61 on average) were 25% off, and 100% had the right sign. So rev-vdW-DF2 missed our pass mark (0.2 eV and 25%, with differences under 50% off and 85% right in sign). Trends between faces are barely tested. No measured case had a halogen, a precursor or a large ligand, or was on Mo or a compound."], "this_network": {"fragments": 54, "steps": {"with a saddle": 73, "with no saddle on their lowest proposed path": 1, "with an estimated top": 1}, "layers": 11}, "how_steps_are_given": "Each functional's list is the reaction energy and the barrier (electronic, in eV), and log10 of the rate constant per second at 200, 300 and 400 °C. All are for the bare face, and count from reactants that lie apart, so crowding changes them. A rate is the constant times each reactant's coverage, and a landing's is for one site at its dose's pressure. The bonds and the prefactor are rev-vdW-DF2's, and the prefactor goes with the electronic barrier at 300 °C. The lists of fastest steps rank only scissions, chosen transfers and desorption, and not additions or most other reverse steps, which may be faster.", "cycle": {"simulation": "rev-vdW-DF2's at 400 °C", "outcome": "the cycles deposit an excess of the co-reactant's metal, with solid C favoured; the co-reactant by itself, from the clean face, goes on depositing its own metal", "route": "A closed route for one unit of film, which doesn't run at any useful rate. It's pieced together from the commonest steps in any of that simulation's cycles, with a preference for taking up a co-reactant and for ordinary by-products. It builds more of a large ligand than it takes up, by running that ligand's breakdown backwards. That is unlikely to be real, as the listed steps can make few other large molecules.", "net": {"reaction": "RuCp2(g) + Al(CH3)3(g) + 1.265 H2(g) → RuAl(s) + 37/17 CpH(g) + 36/17 CH4(g)", "electronic energy, and free energy at 200, 300 and 400 °C with each gas at 1 bar, in eV": {"rev-vdW-DF2": [-2.15, -2.54, -2.66, -2.76], "r²SCAN+rVV10": [-2.2, -2.58, -2.7, -2.8], "optB88-vdW": [-2.08, -2.46, -2.58, -2.68], "RPBE": [-2.2, -2.58, -2.7, -2.81]}, "agreement": "The functionals agree on the sign at 300 °C, where they differ by up to 0.12 eV, or 5% of its mean size.", "by_other_methods": {"about": "Enthalpy at 298 K, partly from measurement. The gases and the solid's free atoms are in each method, in Gaussians, with rev-vdW-DF2's vibrations. The atoms condense by their elements' measured enthalpies of sublimation (CRC Handbook, 2000), and a compound forms from its elements in rev-vdW-DF2. It has no spin–orbit coupling, whose lowering of a heavy atom would put deposition further downhill. No rate or simulation uses it. Against the tabulated enthalpies of 12 reductions of gaseous halides and oxides by H₂, the mean absolute error was 0.46 eV (20% of the mean size) in ωB97M-V, 0.55 (23%) in ωB97M(2) and 0.35 (15%) in CCSD(T). So ωB97M-V missed our pass mark (0.5 eV and 15%). On the 26 reactions by which the slabs' methods were checked, the mean absolute error was 0.72 eV (21% of the mean size) in ωB97M-V, 0.85 (25%) in ωB97M(2) and 0.32 (9.4%) in CCSD(T). On the 3 that burn ligands, the mean absolute error was 1.68 eV (2.7% of the mean size) in ωB97M-V, 1.68 (2.7%) in ωB97M(2) and 0.32 (2.1%) in CCSD(T) (on the 1 that gave a value). No scored case had Rh or Ir.", "enthalpy_at_25_°C_eV": {"CCSD(T)": -1.58, "ωB97M-V": -1.81, "ωB97M(2)": -1.14}}}, "doses": [{"dose": "RuCp2", "sum": "Al(s) + RuCp2(g) → RuAl(s) + 4/3 CpH(g) + 2/3 cyclo[CCCHCHCH]*", "steps": [{"step": "RuCp2(g) → RuCp2*", "rev-vdW-DF2": [-0.54, 0.0, 3.7, 3.7, 3.6], "r²SCAN+rVV10": [-0.59, 0.0, 3.7, 3.7, 3.6], "optB88-vdW": [-0.62, 0.0, 3.7, 3.7, 3.6], "RPBE": [0.17, 0.17, -1.6, -1.0, -0.6]}, {"step": "RuCp2* → Ru(cyclo[CCHCHCHCH])(Cp)* + H*", "rev-vdW-DF2": [-1.51, 0.97, 3.4, 4.9, 6.0], "r²SCAN+rVV10": [-1.16, 1.03, 2.7, 4.4, 5.6], "optB88-vdW": [-1.61, 0.99, 3.2, 4.8, 5.9], "RPBE": [-0.8, 1.3, -0.1, 2.0, 3.6], "bonds_at_the_saddle": "C–H 1.74 Å", "log10_prefactor": 13.4}, {"step": "Ru(cyclo[CCHCHCHCH])(Cp)* → Ru(Cp)* + cyclo[CCHCHCHCH]*", "rev-vdW-DF2": [0.02, 0.68, 6.0, 7.3, 8.1], "r²SCAN+rVV10": [0.15, 0.73, 5.5, 6.8, 7.7], "optB88-vdW": [-0.06, 0.63, 6.6, 7.7, 8.5], "RPBE": [-0.24, 0.59, 7.0, 8.1, 8.8], "bonds_at_the_saddle": "Ru–C 3.15 Å", "log10_prefactor": 13.2}, {"step": "Ru(Cp)* → Ru* + (Cp)*", "note": "Its lowest proposed path only rose, with no saddle, so the barrier is a lower bound for that path.", "rev-vdW-DF2": [-2.0, 0.8, 2.7], "r²SCAN+rVV10": [1.77, 1.77, -5.0, -1.7, 0.6], "optB88-vdW": [1.34, 1.34, -0.5, 1.8, 3.5], "RPBE": [1.42, 1.42, -1.9, 0.7, 2.5], "log10_prefactor": 13.9}, {"step": "cyclo[CCHCHCHCH]* → cyclo[CCCHCHCH]* + H*", "times": "2/3", "rev-vdW-DF2": [-0.01, 1.63, -3.2, -0.4, 1.6], "r²SCAN+rVV10": [0.02, 1.61, -2.9, -0.2, 1.7], "optB88-vdW": [-0.06, 1.69, -3.8, -0.9, 1.1], "RPBE": [0.09, 1.88, -5.8, -2.6, -0.3], "bonds_at_the_saddle": "C–H 1.83 Å", "log10_prefactor": 13.9}, {"step": "cyclo[CCHCHCHCH]* + H* → (Cp)*", "times": "1/3", "rev-vdW-DF2": [-0.4, 1.23, -0.2, 2.1, 3.7], "r²SCAN+rVV10": [-0.59, 1.09, 1.4, 3.4, 4.8], "optB88-vdW": [-0.32, 1.34, -1.3, 1.2, 2.9], "RPBE": [-0.44, 1.18, 0.4, 2.6, 4.1], "bonds_at_the_saddle": "C–H 1.29 Å", "log10_prefactor": 13.0}, {"step": "(Cp)* + H* → CpH*", "times": "4/3", "rev-vdW-DF2": [-0.05, 0.77, 3.9, 5.2, 6.2], "r²SCAN+rVV10": [-0.12, 0.79, 3.7, 5.1, 6.1], "optB88-vdW": [-0.01, 0.77, 3.8, 5.2, 6.2], "RPBE": [0.07, 0.85, 3.0, 4.5, 5.6], "bonds_at_the_saddle": "C–H 1.69 Å", "log10_prefactor": 12.0}, {"step": "CpH* → CpH(g)", "times": "4/3", "rev-vdW-DF2": [1.52, 1.52, 2.3, 5.0, 6.9], "r²SCAN+rVV10": [1.43, 1.43, 3.2, 5.8, 7.5], "optB88-vdW": [1.57, 1.57, 1.6, 4.5, 6.5], "RPBE": [0.61, 0.61, 11.9, 13.0, 13.1], "log10_prefactor": 18.3}, {"step": "Al(s) → Al*", "reaction_energy_eV": {"rev-vdW-DF2": 0.77, "r²SCAN+rVV10": 1.05, "optB88-vdW": 0.68, "RPBE": 0.73}}, {"step": "Ru* → Ru(s)", "reaction_energy_eV": {"rev-vdW-DF2": -1.54, "r²SCAN+rVV10": -1.83, "optB88-vdW": -1.37, "RPBE": -1.11}}, {"step": "Ru(s) + Al* → RuAl(s)", "reaction_energy_eV": {"rev-vdW-DF2": -2.03, "r²SCAN+rVV10": -2.45, "optB88-vdW": -1.98, "RPBE": -2.0}}]}, {"dose": "Al(CH3)3", "sum": "Al(CH3)3(g) → Al(s) + 3/17 cyclo[CCCHCHCH]* + 36/17 CH4(g)", "steps": [{"step": "Al(CH3)3(g) → Al(CH3)3*", "rev-vdW-DF2": [-1.49, 0.0, 5.0, 4.9, 4.9], "r²SCAN+rVV10": [-1.71, 0.0, 5.0, 4.9, 4.9], "optB88-vdW": [-1.47, 0.0, 5.0, 4.9, 4.9], "RPBE": [-0.55, 0.0, 4.2, 3.4, 2.9]}, {"step": "Al(CH3)3* → Al(CH3)2* + CH3*", "rev-vdW-DF2": [0.43, 0.95, 3.7, 5.4, 6.6], "r²SCAN+rVV10": [0.63, 1.13, 1.8, 3.8, 5.3], "optB88-vdW": [0.37, 0.91, 4.1, 5.8, 6.9], "RPBE": [0.24, 0.85, 4.7, 6.3, 7.3], "bonds_at_the_saddle": "Al–C 3.68 Å", "log10_prefactor": 13.7}, {"step": "Al(CH3)2* → Al(CH3)* + CH3*", "rev-vdW-DF2": [0.34, 0.6, 6.4, 7.4, 8.2], "r²SCAN+rVV10": [0.66, 0.93, 2.8, 4.5, 5.7], "optB88-vdW": [0.33, 0.55, 6.9, 7.9, 8.6], "RPBE": [0.27, 0.68, 5.5, 6.7, 7.6], "bonds_at_the_saddle": "Al–C 3.56 Å", "log10_prefactor": 12.7}, {"step": "Al(CH3)* → Al* + CH3*", "rev-vdW-DF2": [-0.21, 0.18, 10.7, 11.0, 11.3], "r²SCAN+rVV10": [-0.04, 0.4, 8.4, 9.1, 9.6], "optB88-vdW": [-0.28, 0.11, 11.5, 11.7, 11.8], "RPBE": [-0.32, 0.21, 10.4, 10.8, 11.1], "bonds_at_the_saddle": "Al–C 2.97 Å", "log10_prefactor": 12.7}, {"step": "CH3* → CH2* + H*", "times": "9/17", "rev-vdW-DF2": [0.78, 1.94, -7.1, -3.8, -1.4], "r²SCAN+rVV10": [1.02, 2.0, -7.7, -4.3, -1.8], "optB88-vdW": [0.7, 2.04, -8.2, -4.7, -2.2], "RPBE": [0.83, 2.09, -8.7, -5.1, -2.5], "bonds_at_the_saddle": "C–H 1.45 Å", "log10_prefactor": 13.3}, {"step": "CH2* → CH* + H*", "times": "9/17", "rev-vdW-DF2": [0.54, 1.45, -1.0, 1.5, 3.2], "r²SCAN+rVV10": [0.58, 1.44, -0.9, 1.5, 3.3], "optB88-vdW": [0.58, 1.54, -2.0, 0.7, 2.5], "RPBE": [0.6, 1.62, -2.8, 0.0, 2.0], "bonds_at_the_saddle": "C–H 1.90 Å", "log10_prefactor": 14.2}, {"step": "CH* → C* + H*", "times": "6/17", "rev-vdW-DF2": [0.53, 1.45, -1.7, 0.8, 2.7], "r²SCAN+rVV10": [0.76, 1.45, -1.7, 0.9, 2.7], "optB88-vdW": [0.42, -2.0, 0.6, 2.5], "RPBE": [0.43, 1.62, -3.5, -0.6, 1.4], "bonds_at_the_saddle": "C–H 1.67 Å", "log10_prefactor": 13.6}, {"step": "CH3* + C* → CH3C*", "times": "6/17", "rev-vdW-DF2": [0.09, 1.34, -1.5, 1.0, 2.8], "r²SCAN+rVV10": [0.0, 1.31, -1.1, 1.3, 3.0], "optB88-vdW": [0.18, 1.43, -2.4, 0.2, 2.1], "RPBE": [0.3, 1.49, -3.0, -0.3, 1.7], "bonds_at_the_saddle": "C–C 2.23 Å", "log10_prefactor": 12.8}, {"step": "CH3C* → CH2C* + H*", "times": "6/17", "rev-vdW-DF2": [0.16, 0.7, 6.6, 7.7, 8.5], "r²SCAN+rVV10": [0.22, 0.78, 5.7, 6.9, 7.8], "optB88-vdW": [0.13, 0.68, 6.8, 7.9, 8.6], "RPBE": [0.19, 0.79, 5.6, 6.9, 7.8], "bonds_at_the_saddle": "C–H 1.85 Å", "log10_prefactor": 13.8}, {"step": "CH2C* → CHC* + H*", "times": "6/17", "rev-vdW-DF2": [0.17, 0.81, 5.5, 6.8, 7.7], "r²SCAN+rVV10": [0.38, 1.03, 3.2, 4.9, 6.1], "optB88-vdW": [0.09, 0.74, 6.3, 7.4, 8.2], "RPBE": [0.11, 0.81, 5.5, 6.8, 7.7], "bonds_at_the_saddle": "C–H 1.82 Å", "log10_prefactor": 13.9}, {"step": "CHC* → C2* + H*", "times": "3/17", "rev-vdW-DF2": [0.29, 0.69, 6.6, 7.7, 8.4], "r²SCAN+rVV10": [0.27, 0.68, 6.6, 7.7, 8.5], "optB88-vdW": [0.2, 0.64, 7.1, 8.1, 8.8], "RPBE": [0.33, 0.81, 5.3, 6.6, 7.5], "bonds_at_the_saddle": "C–H 1.88 Å", "log10_prefactor": 13.7}, {"step": "CHC* + CH* → CHCHC*", "times": "3/17", "rev-vdW-DF2": [-1.02, 0.69, 5.4, 6.7, 7.6], "r²SCAN+rVV10": [-1.02, 0.65, 5.8, 7.0, 7.9], "optB88-vdW": [-1.08, 0.78, 4.4, 5.9, 6.9], "RPBE": [-1.0, 0.82, 4.0, 5.5, 6.6], "bonds_at_the_saddle": "C–C 2.24 Å", "log10_prefactor": 12.8}, {"step": "CHCHC* + H* → CHCHCH*", "times": "3/17", "rev-vdW-DF2": [-0.81, 0.74, 5.3, 6.6, 7.6], "r²SCAN+rVV10": [-0.97, 0.61, 6.6, 7.7, 8.5], "optB88-vdW": [-0.78, 0.84, 4.1, 5.7, 6.8], "RPBE": [-0.84, 0.86, 4.0, 5.6, 6.7], "bonds_at_the_saddle": "C–H 1.80 Å", "log10_prefactor": 13.1}, {"step": "CHCHCH* + C2* → CHCHCHCC*", "times": "3/17", "rev-vdW-DF2": [-0.32, 0.83, 3.6, 5.2, 6.2], "r²SCAN+rVV10": [-0.18, 0.92, 2.7, 4.4, 5.6], "optB88-vdW": [-0.24, 0.84, 3.5, 5.1, 6.2], "RPBE": [-0.28, 0.89, 3.0, 4.7, 5.8], "bonds_at_the_saddle": "C–C 2.31 Å", "log10_prefactor": 12.5}, {"step": "CHCHCHCC* → cyclo[CCCHCHCH]*", "times": "3/17", "rev-vdW-DF2": [-1.35, 0.46, 8.5, 9.4, 10.0], "r²SCAN+rVV10": [-1.55, 0.35, 9.7, 10.4, 10.8], "optB88-vdW": [-1.26, 0.51, 8.0, 8.9, 9.6], "RPBE": [-1.35, 0.45, 8.6, 9.4, 10.0], "bonds_at_the_saddle": "C–C 2.35 Å", "log10_prefactor": 13.4}, {"step": "CH3* + H* → CH4*", "times": "36/17", "rev-vdW-DF2": [-0.03, 1.46, -2.7, -0.1, 1.9], "r²SCAN+rVV10": [-0.25, 1.28, -0.8, 1.5, 3.2], "optB88-vdW": [0.07, 1.63, -4.5, -1.5, 0.6], "RPBE": [-0.14, 1.6, -4.2, -1.3, 0.8], "bonds_at_the_saddle": "C–H 1.52 Å", "log10_prefactor": 12.8}, {"step": "CH4* → CH4(g)", "times": "36/17", "rev-vdW-DF2": [0.12, 0.12, 11.4, 11.5, 11.4], "r²SCAN+rVV10": [0.13, 0.13, 11.3, 11.4, 11.4], "optB88-vdW": [0.15, 0.15, 11.1, 11.2, 11.2], "RPBE": [-0.04, 0.0, 13.0, 12.8, 12.6], "log10_prefactor": 12.5}, {"step": "Al* → Al(s)", "reaction_energy_eV": {"rev-vdW-DF2": -0.77, "r²SCAN+rVV10": -1.05, "optB88-vdW": -0.68, "RPBE": -0.73}}]}, {"dose": "H2", "sum": "0.8431 cyclo[CCCHCHCH]* + 1.265 H2(g) → 0.8431 CpH(g)", "steps": [{"step": "H2(g) → H2*", "times": "1.265", "rev-vdW-DF2": [-0.05, 0.0, 5.8, 5.7, 5.7], "r²SCAN+rVV10": [-0.04, 0.0, 5.8, 5.7, 5.7], "optB88-vdW": [-0.06, 0.0, 5.8, 5.7, 5.7], "RPBE": [0.01, 0.01, 5.8, 5.7, 5.7]}, {"step": "H2* → 2 H*", "times": "1.265", "rev-vdW-DF2": [-0.34, 0.86, 1.5, 2.9, 3.9], "r²SCAN+rVV10": [-0.15, 0.84, 1.6, 3.0, 4.0], "optB88-vdW": [-0.44, 0.91, 0.9, 2.4, 3.4], "RPBE": [-0.33, 0.98, 0.2, 1.8, 3.0], "bonds_at_the_saddle": "H–H 1.11 Å", "log10_prefactor": 10.4}, {"step": "cyclo[CCCHCHCH]* + H* → cyclo[CCHCHCHCH]*", "times": "0.8431", "rev-vdW-DF2": [0.01, 1.64, -3.9, -0.9, 1.2], "r²SCAN+rVV10": [-0.02, 1.59, -3.4, -0.5, 1.6], "optB88-vdW": [0.06, 1.75, -5.1, -1.9, 0.4], "RPBE": [-0.09, 1.79, -5.5, -2.2, 0.1], "bonds_at_the_saddle": "C–H 1.83 Å", "log10_prefactor": 13.5}, {"step": "cyclo[CCHCHCHCH]* + H* → (Cp)*", "times": "0.8431", "values": "as above"}, {"step": "(Cp)* + H* → CpH*", "times": "0.8431", "values": "as above"}, {"step": "CpH* → CpH(g)", "times": "0.8431", "values": "as above"}]}]}, "competing_reactions": {"fastest_steps_of_each_reactant_and_ligand": {"RuCp2*": [{"step": "RuCp2* → RuCp2(g)", "rev-vdW-DF2": [0.54, 0.54, 10.8, 11.6, 12.1], "r²SCAN+rVV10": [0.59, 0.59, 10.2, 11.1, 11.7], "optB88-vdW": [0.62, 0.62, 9.9, 10.8, 11.5], "RPBE": [-0.17, 0.0, 13.0, 13.1, 13.1], "log10_prefactor": 16.3}, {"step": "RuCp2* → Ru(cyclo[CCHCHCHCH])(Cp)* + H*", "values": "as above"}, {"step": "RuCp2* → Ru(Cp)* + (Cp)*", "rev-vdW-DF2": [-1.9, 1.72, -4.8, -1.9, 0.1], "r²SCAN+rVV10": [-1.6, 1.97, -7.5, -4.1, -1.8], "optB88-vdW": [-1.99, 1.66, -4.1, -1.4, 0.6], "RPBE": [2.08, -8.6, -5.1, -2.5], "bonds_at_the_saddle": "Ru–C 2.24 Å", "log10_prefactor": 13.2}], "Al(CH3)3*": [{"step": "Al(CH3)3* → Al(CH3)3(g)", "rev-vdW-DF2": [1.49, 1.49, 3.7, 6.3, 8.1], "r²SCAN+rVV10": [1.71, 1.71, 1.4, 4.4, 6.5], "optB88-vdW": [1.47, 1.47, 3.9, 6.5, 8.2], "RPBE": [0.55, 0.55, 13.0, 13.1, 13.1], "log10_prefactor": 19.4}, {"step": "Al(CH3)3* → Al(CH3)2* + CH3*", "values": "as above"}], "H2*": [{"step": "H2* → H2(g)", "rev-vdW-DF2": [0.05, 0.05, 11.7, 11.7, 11.6], "r²SCAN+rVV10": [0.04, 0.04, 11.8, 11.7, 11.6], "optB88-vdW": [0.06, 0.06, 11.6, 11.6, 11.5], "RPBE": [-0.01, 0.0, 12.3, 12.1, 12.0], "log10_prefactor": 12.1}, {"step": "H2* → 2 H*", "values": "as above"}], "(Cp)*": [{"step": "(Cp)* → cyclo[CCHCHCHCH]* + H*", "rev-vdW-DF2": [0.4, 1.64, -3.7, -0.9, 1.0], "r²SCAN+rVV10": [0.59, 1.67, -4.1, -1.3, 0.7], "optB88-vdW": [0.32, 1.67, -4.0, -1.2, 0.8], "RPBE": [0.44, 1.62, -3.6, -0.8, 1.1], "bonds_at_the_saddle": "C–H 1.29 Å", "log10_prefactor": 13.4}], "CH3*": [{"step": "CH3* → CH2* + H*", "values": "as above"}, {"step": "CH3* → CH3(g)", "rev-vdW-DF2": [2.35, 2.35, -8.4, -4.3, -1.4], "r²SCAN+rVV10": [2.12, 2.12, -5.9, -2.2, 0.3], "optB88-vdW": [2.38, 2.38, -8.7, -4.5, -1.6], "RPBE": [2.03, 2.03, -5.0, -1.5, 1.0], "log10_prefactor": 16.4}]}, "the_precursor_alone": {"about": "One dose and purge of the precursor on the clean face at 400 °C, in rev-vdW-DF2's simulation.", "gases_given_off_less_taken_up_per_nm2": {"RuCp2(g)": -0.1, "H2(g)": 0.097, "CpH(g)": 0.073}, "left_on_each_nm2": {"cyclo[CCCHCHCH]*": 0.13}, "one_of_its_routes": "RuCp2(g) → Ru(s) + CpH(g) + cyclo[CCCHCHCH]* + 1/2 H2(g)", "steps": [{"step": "RuCp2(g) → RuCp2*", "values": "as above"}, {"step": "RuCp2* → Ru(cyclo[CCHCHCHCH])(Cp)* + H*", "values": "as above"}, {"step": "Ru(cyclo[CCHCHCHCH])(Cp)* → Ru(Cp)* + cyclo[CCHCHCHCH]*", "values": "as above"}, {"step": "Ru(Cp)* → Ru* + (Cp)*", "values": "as above"}, {"step": "cyclo[CCHCHCHCH]* → cyclo[CCCHCHCH]* + H*", "values": "as above"}, {"step": "(Cp)* + H* → CpH*", "values": "as above"}, {"step": "CpH* → CpH(g)", "values": "as above"}, {"step": "2 H* → H2*", "times": "1/2", "rev-vdW-DF2": [0.34, 1.19, 0.7, 2.8, 4.3], "r²SCAN+rVV10": [0.15, 1.0, 2.8, 4.5, 5.8], "optB88-vdW": [0.44, 1.35, -1.0, 1.4, 3.2], "RPBE": [0.33, 1.31, -0.6, 1.8, 3.5], "bonds_at_the_saddle": "H–H 1.11 Å", "log10_prefactor": 13.3}, {"step": "H2* → H2(g)", "times": "1/2", "values": "as above"}, {"step": "Ru* → Ru(s)", "values": "as above"}]}, "by_thermodynamics": {"about": "Each reactant's most favourable overall reaction by itself or with the film, whatever its rate, among the calculated solids and this network's gases, by rev-vdW-DF2's free energy at 300 °C.", "RuCp2": {"reaction": "RuCp2(g) → Ru(s) + 15/2 C(s) + 5/2 CH4(g)", "electronic energy, and free energy at 200, 300 and 400 °C with each gas at 1 bar, in eV": {"rev-vdW-DF2": [-4.56, -5.42, -5.58, -5.74], "r²SCAN+rVV10": [-4.64, -5.5, -5.66, -5.82], "optB88-vdW": [-4.73, -5.59, -5.76, -5.91], "RPBE": [-3.37, -4.23, -4.39, -4.54]}, "agreement": "The functionals agree on the sign at 300 °C, where they differ by up to 1.37 eV, or 26% of its mean size."}, "Al(CH3)3": {"reaction": "2 RuAl(s) + Al(CH3)3(g) → Ru2Al3(s) + 3/4 C(s) + 9/4 CH4(g)", "electronic energy, and free energy at 200, 300 and 400 °C with each gas at 1 bar, in eV": {"rev-vdW-DF2": [-2.11, -2.4, -2.47, -2.52], "r²SCAN+rVV10": [-2.29, -2.58, -2.64, -2.7], "optB88-vdW": [-1.95, -2.24, -2.3, -2.36], "RPBE": [-1.98, -2.27, -2.34, -2.4]}, "agreement": "The functionals agree on the sign at 300 °C, where they differ by up to 0.34 eV, or 14% of its mean size."}, "H2": "none"}, "decomposition_in_the_gas": {"method": "Single points in Gaussian bases in our DFT code, on PBE0-D3(BJ) structures, for the single steps that a search with the learned potential OrbMol-v2 found likeliest. Saddles have transition-state theory's rates, and bonds that break without one a ceiling, from rejoining at every collision. The rates are for 10 Pa of the vapour in 100 Pa of N2, and are forward ones alone, so less is lost where the products rejoin. Surfaces, chains and routes of several steps aren't counted, and can be far faster. Against 5 measured rates of silanes' and aluminium alkyls' eliminations at high pressure, the rates were off by a mean factor of 18.1 in ωB97M-V, 19.8 in PBE0-D3(BJ) and 86.0 in r²SCAN-D4. As free-energy barriers, in ωB97M-V, 8 differences between them of over 0.2 eV (0.68 on average) were 29% off, and 100% had the right sign. So ωB97M-V missed our pass mark (tenfold, with differences under 50% off and 85% right in sign). No transition metal's rate was checked, nor the slowing at low pressure. These rates aren't in the simulation.", "RuCp2": {"fastest_at_400_°C": "RuCp2 → Ru(cyclo[CCHCHCHCH])Cp + H", "log10 of a ceiling on the calculated channels' forward rate per second at 200, 300 and 400 °C": {"ωB97M-V": [-35.8, -26.4, -19.7], "PBE0-D3(BJ)": [-33.4, -24.4, -18.0], "r²SCAN-D4": [-32.1, -23.3, -17.1], "ωB97M(2)": [-35.1, -25.8, -19.2], "CCSD(T)": [-34.8, -25.5, -19.0]}}, "Al(CH3)3": {"fastest_at_400_°C": "Al(CH3)3 → Al(CH3)2 + CH3", "log10 of a ceiling on the calculated channels' forward rate per second at 200, 300 and 400 °C": {"ωB97M-V": [-21.6, -14.8, -9.9], "PBE0-D3(BJ)": [-18.9, -12.6, -8.1], "r²SCAN-D4": [-17.6, -11.4, -7.1], "ωB97M(2)": [-21.1, -14.3, -9.6], "CCSD(T)": [-20.3, -13.7, -9.0]}}, "H2": {"fastest_at_400_°C": "H2 → 2 H", "log10 of a ceiling on the calculated channels' forward rate per second at 200, 300 and 400 °C": {"ωB97M-V": [-39.8, -31.6, -25.8], "PBE0-D3(BJ)": [-38.0, -30.1, -24.5], "r²SCAN-D4": [-39.4, -31.3, -25.6], "ωB97M(2)": [-39.8, -31.6, -25.8], "CCSD(T)": [-40.2, -31.9, -26.1]}}}}, "simulated_growth": {"about": "Simulated every 25 °C. Growth is the metal's atoms a nm² in the last cycle, and counts from 0.15. It's unlimited, as in chemical vapour deposition, if it's over 30 or if a dose of the precursor by itself still deposits over a quarter as much after 200 to 1,900 s of it, on the shared steps, which lack any traps or routes that this cycle's add. That deposit may then still be changing, by tenfold or more. What one reactant deposits otherwise is named at about that share, and etching is a net loss of the metal. Such rates assume an endless supply of gas. Self-limited growth needn't be saturated, since the cycle may clear the residues that stop a reactant by itself. A window is where growth is self-limited, the metal's share of the deposit is within 9 at.% of the film's, the precursor doesn't go on depositing with its residues, and no foreign solid is named. One is named only if it's favoured at the end of every dose (in unlimited growth, of the precursor's), among the elements and the incomplete set of compounds, nearly all binary, that were calculated. The face also has to hold over one atom a nm² of each of its foreign elements, even if only in whole ligands, so a solid may be favoured within a window too. Of several, the one that gains most for each of its atoms is named, though another may be more stable. All four functionals put every checked deposition from a halide, a carbonyl or RuO4 too far uphill, by about half of its enthalpy's mean size, so a lack of growth, or etching, may be false even where they agree.", "doubt": "The precursor's carbon has no sink in the model's main runs, so any that stays shuts the face, and limits the growth by assumption. A lack of deposition by the precursor alone, or a window's upper end, is therefore no sign that it's stable. In the other limit, if its carbon can also become graphite with no barrier, which may be too easy, the precursor alone first goes on depositing at 525 °C in rev-vdW-DF2. Only bare C atoms and chains become graphite, so any other fragments can jam the face, and delay that by over 100 K.", "rev-vdW-DF2": {"outcomes": {"50 °C": "no growth of RuAl", "75 to 325 °C": "no growth of RuAl, with solid C favoured", "350 °C": "no growth of RuAl, with solid C favoured; the co-reactant by itself, from the clean face, goes on depositing its own metal", "375 to 525 °C": "the cycles deposit an excess of the co-reactant's metal, with solid C favoured; the co-reactant by itself, from the clean face, goes on depositing its own metal", "550 to 575 °C": "the cycles deposit an excess of the co-reactant's metal, off the film's composition, with solid C favoured; the co-reactant by itself, from the clean face, goes on depositing its own metal", "600 to 650 °C": "the cycles deposit an excess of the co-reactant's metal, off the film's composition; the co-reactant by itself, from the clean face, goes on depositing its own metal"}, "°C": [100, 150, 200, 250, 300, 350, 400], "Ru in a cycle": [0, 0, 0, 0, 0.01, 0.006, 0.017], "Al in a cycle": [0, 0, 0.0093, 0, 0.037, 0.34, 3.5], "Ru from the precursor alone, with no sink for its carbon": [0, 0, 0.011, 0.01, 0.012, 0, 0], "Ru from the precursor alone, if its residues can form solids, and its carbon graphite, with no barrier": [0, 0, 0.011, 0.01, 0.012, 0, 0], "atoms from Al(CH3)3 alone, in one dose after a long exposure of the clean face": [0, 0, 0.0089, 0, 0.023, 0.36, 3.6], "still_changing_in_the_last_cycle": "225 and 325 to 350 °C", "C left in broken ligands by its first dose": [0, 0.011, 0.031, 0.075, 0.17, 0.35, 0.67], "at_350_°C_where_the_cycles_give_no_growth": {"left_on_each_nm2": {"Al*": 8.2, "cyclo[CCCHCHCH]*": 2.8}, "most_limiting_step": "cyclo[CCHCHCHCH]* + H* → (Cp)*, in the dose and purge of H2. Its barrier on the bare face is 1.23 eV. Made ten times faster both ways, it raises the growth a few cycles later from 0.0043 to 0.0089, the most of 27 tried that pile up no residue. Over the last 20 of 200 more cycles the mean growth is 0.0098 with that haste, and 0.0042 without."}}, "r²SCAN+rVV10": {"outcomes": {"50 to 75 °C": "no growth of RuAl", "100 to 250 °C": "no growth of RuAl, with solid C favoured", "275 to 300 °C": "no growth of RuAl, with solid C favoured; the co-reactant by itself, from the clean face, goes on depositing its own metal", "325 to 350 °C": "the cycles deposit an excess of the co-reactant's metal, with solid C favoured; the co-reactant by itself, from the clean face, goes on depositing its own metal", "375 °C": "the cycles deposit an excess of the co-reactant's metal, with solid Al4C3 favoured; the co-reactant by itself, from the clean face, goes on depositing its own metal", "400 to 525 °C": "the cycles deposit an excess of the co-reactant's metal, with solid C favoured; the co-reactant by itself, from the clean face, goes on depositing its own metal", "550 to 600 °C": "the cycles deposit an excess of the co-reactant's metal, off the film's composition, with solid C favoured; the co-reactant by itself, from the clean face, goes on depositing its own metal", "625 to 650 °C": "the cycles deposit an excess of the co-reactant's metal, off the film's composition; the co-reactant by itself, from the clean face, goes on depositing its own metal"}, "°C": [100, 150, 200, 250, 300, 350, 400], "Ru in a cycle": [0, 0, 0, 0, 0.012, 0.015, 0.013], "Al in a cycle": [0, 0, 0.0052, 0.018, 0.78, 8.6, 67], "Ru from the precursor alone, with no sink for its carbon": [0, 0, 0, 0, 0.022, 0.014, 0], "Ru from the precursor alone, if its residues can form solids, and its carbon graphite, with no barrier": [0, 0, 0, 0, 0.022, 0.014, 0], "atoms from Al(CH3)3 alone, in one dose after a long exposure of the clean face": [0, 0, 0.0057, 0.021, 0.77, 8.5, 67], "still_changing_in_the_last_cycle": "250 to 275 and 375 °C", "C left in broken ligands by its first dose": [0, 0.0082, 0.024, 0.058, 0.11, 0.25, 0.49], "at_300_°C_where_the_cycles_give_no_growth": {"left_on_each_nm2": {"Al*": 5.9, "cyclo[CCCHCHCH]*": 1.3, "CH3*": 0.13}, "most_limiting_step": "The face is still slowly filling with C, of which the doses remove less than they bring."}}, "optB88-vdW": {"outcomes": {"50 to 75 °C": "no growth of RuAl", "100 to 325 °C": "no growth of RuAl, with solid C favoured", "350 to 375 °C": "no growth of RuAl, with solid C favoured; the co-reactant by itself, from the clean face, goes on depositing its own metal", "400 to 475 °C": "the cycles deposit an excess of the co-reactant's metal, with solid C favoured; the co-reactant by itself, from the clean face, goes on depositing its own metal", "500 to 575 °C": "the cycles deposit an excess of the co-reactant's metal, off the film's composition, with solid C favoured; the co-reactant by itself, from the clean face, goes on depositing its own metal", "600 to 650 °C": "the cycles deposit an excess of the co-reactant's metal, off the film's composition; the co-reactant by itself, from the clean face, goes on depositing its own metal"}, "°C": [100, 150, 200, 250, 300, 350, 400], "Ru in a cycle": [0, 0, 0, 0, 0.018, 0, 0.01], "Al in a cycle": [0, 0, 0.009, 0, 0.05, 0.27, 2.8], "Ru from the precursor alone, with no sink for its carbon": [0, 0.017, 0.01, 0.022, 0, 0, 0], "Ru from the precursor alone, if its residues can form solids, and its carbon graphite, with no barrier": [0, 0.017, 0.01, 0.022, 0, 0, 0], "atoms from Al(CH3)3 alone, in one dose after a long exposure of the clean face": [0, 0, 0.0087, 0, 0.0086, 0.28, 2.8], "still_changing_in_the_last_cycle": "325 to 350 °C", "C left in broken ligands by its first dose": [0.026, 0.071, 0.16, 0.34, 0.61, 1.0, 1.8], "at_375_°C_where_the_cycles_give_no_growth": {"left_on_each_nm2": {"Al*": 9.3, "cyclo[CCCHCHCH]*": 2.8}, "most_limiting_step": "cyclo[CCHCHCHCH]* + H* → (Cp)*, in the dose and purge of H2. Its barrier on the bare face is 1.34 eV. Made ten times faster both ways, it raises the growth a few cycles later from 0.0052 to 0.022, the most of 28 tried that pile up no residue. Over the last 20 of 200 more cycles the mean growth is 0.022 with that haste, and 0.0052 without."}}, "RPBE": {"outcomes": {"50 to 125 °C": "no growth of RuAl", "150 to 250 °C": "no growth of RuAl, with solid C favoured", "275 to 375 °C": "no growth of RuAl", "400 to 600 °C": "no growth of RuAl; the co-reactant by itself, from the clean face, goes on depositing its own metal", "625 to 650 °C": "the cycles deposit an excess of the co-reactant's metal; the co-reactant by itself, from the clean face, goes on depositing its own metal"}, "°C": [100, 150, 200, 250, 300, 350, 400], "Ru in a cycle": [0, 0, 0, 0, 0, 0, 0], "Al in a cycle": [0, 0, 0, 0.025, 0.054, 0.089, 0.12], "Ru from the precursor alone, with no sink for its carbon": [0, 0, 0, 0, 0, 0, 0], "Ru from the precursor alone, if its residues can form solids, and its carbon graphite, with no barrier": [0, 0, 0, 0, 0, 0, 0], "atoms from Al(CH3)3 alone, in one dose after a long exposure of the clean face": [0, 0, 0, 0.021, 0.059, 0.11, 0.18], "still_changing_in_the_last_cycle": "325 to 475 °C", "C left in broken ligands by its first dose": [0, 0, 0, 0, 0, 0, 0], "at_400_°C_where_the_cycles_give_no_growth": {"left_on_each_nm2": {"Al*": 4.2}}}, "rev-vdW-DF2, if every adsorbate crowds every other": {"50 °C": "no growth of RuAl", "75 to 325 °C": "no growth of RuAl, with solid C favoured", "350 °C": "no growth of RuAl, with solid C favoured; the co-reactant by itself, from the clean face, goes on depositing its own metal", "375 to 575 °C": "the cycles deposit an excess of the co-reactant's metal, with solid C favoured; the co-reactant by itself, from the clean face, goes on depositing its own metal", "600 to 650 °C": "the cycles deposit an excess of the co-reactant's metal; the co-reactant by itself, from the clean face, goes on depositing its own metal"}}, "one_simulated_cycle": {"about": "Cycle 100 of rev-vdW-DF2's simulation at 400 °C, on each nm². Only the largest amounts are given.", "doses": [{"dose": "RuCp2", "gases_given_off_less_taken_up": {"H2(g)": 0.017, "RuCp2(g)": -0.017, "AlCp(g)": 0.011}, "left_after_its_purge": {"Al*": 8.5, "cyclo[CCCHCHCH]*": 2.8}, "change_in_solids": {"Al(s)": -0.081}}, {"dose": "Al(CH3)3", "gases_given_off_less_taken_up": {"CH3(g)": 11, "Al(CH3)3(g)": -3.9, "AlH(CH3)2(g)": 0.3}, "left_after_its_purge": {"Al*": 8.5, "cyclo[CCCHCHCH]*": 2.8, "C2*": 0.05}, "change_in_solids": {"Al(s)": 3.5}}, {"dose": "H2", "gases_given_off_less_taken_up": {"H2(g)": -0.08, "C2H2(g)": 0.045, "CpH(g)": 0.011, "AlCp(g)": 0.0071, "C2H4(g)": 0.0058}, "left_after_its_purge": {"Al*": 8.5, "cyclo[CCCHCHCH]*": 2.8}, "change_in_solids": {}}]}, "simulated_window_up_to_400_°C": {"rev-vdW-DF2": "none", "r²SCAN+rVV10": "none", "optB88-vdW": "none", "RPBE": "none", "agreement": "No functional has one.", "rev-vdW-DF2, if every adsorbate crowds every other": "none"}}